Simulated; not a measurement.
{"formula": "AuIn2", "space_group": "Fm-3m", "property": "lattice thermal conductivity", "of": {"temperature_K": 300}, "method": {"name": "the phonons' Boltzmann equation with three-phonon, four-phonon and isotope scattering but none by electrons, and wave-like tunnelling between branches, on forces from r²SCAN", "program": "The DFT code, phono3py 4.13 and FourPhonon 1.3, with our own scripts for the force constants", "known_error": "In our test on six metals, against the lattice's part in published calculations that have the electrons' scattering, three came within 15% and three were about 2 to 4 times too high, and four carbides and nitrides that we checked for their high values were 4 to 9 times too high."}, "notes": ["The conductivity is a mean over directions, for the perfect lattice as it is at 0 K, whether or not that survives to this temperature.", "The force constants were fitted to the forces in 70 randomly displaced supercells, without the long-range forces of Born charges, which need a gap.", "In r²SCAN the crystal has no gap, or one of under 0.1 eV. Heat that electrons carry, which is most of a good metal's, is left out, and so is their scattering of phonons. In our test, InAs, InSb and black phosphorus, whose calculated gaps are under 0.1 eV, came within 13% of their measured conductivities. Cu, TiC and θ-TaN came within 15% of the lattice's part in published calculations that have that scattering, but W was 4 times as high. Al was about 2 to 3.5 times as high as published even without it.", "The strongest bonds set the cubic forces' share, which says little of a loosely held atom.", "The carriers' medians are weighted by the heat that each mode carries, and that of the free path needn't be the product of the other two. These medians follow whichever modes still carry the heat, so more scattering can raise them.", "Branches are counted from the lowest at each wavevector.", "The phonons' mesh has 4,913 wavevectors, and a listed mode's share of the heat is that of all its equivalent wavevectors together. The modes nearest Γ also stand for the longer waves that the mesh misses, so their shares, and those of the lowest frequencies, depend on the mesh.", "Tunnelling between branches is in the conductivity, and is left out of the shares of the heat and of the medians. Tunnelling isn't calculated again for any figure in grains, with one isotope or without four-phonon scattering.", "The grains' walls are taken to scatter every phonon.", "The heat capacity and the diffusivity too are the vibrations' alone.", "The supercells' electrons are smeared by 0.2 eV, which weakens any anomaly that comes from the Fermi surface.", "Wavevectors q are in the reciprocal axes of the conventional cell.", "The values leave out spin–orbit coupling."], "values": {"conductivity_W_per_m_K": 2.7, "isotopically_pure_conductivity_W_per_m_K": 2.7, "conductivity_in_100_nm_grains_W_per_m_K": 1.9, "lattice_thermal_diffusivity_mm2_per_s": 1.6, "isochoric_heat_capacity_MJ_per_m3_K": 1.72, "heat_carriers": {"median_free_path_nm": 22, "median_speed_km_per_s": 1.4, "median_lifetime_ps": 13, "percent_of_heat_capacity_that_carries_half_the_heat": 1.6}, "frequency_below_which_heat_is_carried_cm-1": {"50%": 33, "90%": 100}, "percent_of_heat_by_frequency_cm-1": {"0 to 20": 31, "20 to 40": 26, "40 to 60": 20, "60 to 80": 6, "80 to 100": 7, "100 to 120": 6, "over 120": 4}, "percent_of_heat_by_branch": {"1": 24, "2": 26, "3": 34, "4": 3, "5": 4, "6": 7, "7 to 9": 3}, "modes_that_carry_the_most_heat": [{"branch": 3, "at": "q = (1/17, 1/17, 1/17)", "equivalent_wavevectors": 8, "frequency_cm-1": 17, "speed_km_per_s": 3.2, "lifetime_ps": 110, "percent_of_heat": 7.4}, {"branch": 3, "at": "q = (2/17, 0, 0)", "equivalent_wavevectors": 6, "frequency_cm-1": 19, "speed_km_per_s": 3.1, "lifetime_ps": 110, "percent_of_heat": 5.0}, {"branch": 3, "at": "q = (3/17, 1/17, 1/17)", "equivalent_wavevectors": 24, "frequency_cm-1": 31, "speed_km_per_s": 3.0, "lifetime_ps": 24, "percent_of_heat": 3.0}, {"branch": 3, "at": "q = (2/17, 2/17, 0)", "equivalent_wavevectors": 12, "frequency_cm-1": 27, "speed_km_per_s": 3.0, "lifetime_ps": 35, "percent_of_heat": 2.5}, {"branch": 1, "at": "q = (3/17, 1/17, 1/17)", "equivalent_wavevectors": 24, "frequency_cm-1": 14, "speed_km_per_s": 1.4, "lifetime_ps": 73, "percent_of_heat": 2.1}, {"branch": 1, "at": "q = (1/17, 1/17, 1/17)", "equivalent_wavevectors": 8, "frequency_cm-1": 7, "speed_km_per_s": 1.4, "lifetime_ps": 170, "percent_of_heat": 2.1}, {"branch": 2, "at": "q = (1/17, 1/17, 1/17)", "equivalent_wavevectors": 8, "frequency_cm-1": 7, "speed_km_per_s": 1.4, "lifetime_ps": 170, "percent_of_heat": 2.1}, {"branch": 2, "at": "q = (3/17, 1/17, 1/17)", "equivalent_wavevectors": 24, "frequency_cm-1": 14, "speed_km_per_s": 1.4, "lifetime_ps": 64, "percent_of_heat": 1.7}], "heat_capacity_weighted_anharmonic_linewidth_percent_of_frequency": 3.0, "cubic_forces_at_classical_thermal_displacements_percent_of_harmonic": 27, "four_phonon_percent_of_heat_carrying_phonons_scattering": 14, "tunnelling_percent_of_conductivity": 3}, "structure": {"cell": {"a": 6.571}, "sites": [["Au", "4a", 0, 0, 0], ["In", "8c", 0.25, 0.25, 0.25]], "relaxed_in": "r²SCAN", "starting_structure": "a measured one from the Crystallography Open Database"}, "ground_state": {"method": "r²SCAN", "program": "dft", "energy_above_hull_meV_per_atom": 0, "magnetic_order": "none"}, "notes_on_the_results": {"notes": ["The conductivity would be 16% higher without four-phonon scattering, and 2% lower in the relaxation-time approximation.", "Our own correction for the longest sound waves, which phono3py's mesh samples poorly, gives 10% of the conductivity.", "A separate calculation of its harmonic spectrum, by frozen waves, found no imaginary mode at its own wavevectors."]}, "run_times": {"this_property": ["Drawing of randomly displaced supercells: 1 s on 4 vCPUs (Intel Xeon).", "r²SCAN single point, 68 runs: from 10 s (24 atoms, 3×3×3 k-mesh) to 1.7 min (30 atoms, 80 k-points) on 16 vCPUs, summing to 38 min.", "r²SCAN single point, 6 runs (18 atoms, 36 k-points): 33 to 59 s each on 4 vCPUs, summing to 5.2 min.", "phono3py and FourPhonon, phonon Boltzmann transport with three-phonon scattering and randomly sampled four-phonon processes, after a fit of force constants to given forces (3 atoms, 4,913 three-phonon q-points): 99 s on 16 vCPUs (Intel Xeon).", "Together these used 11 vCPU-hours."]}}